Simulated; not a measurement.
{"material": "amorphous Si₉₁B₉ oxynitride with 36% N", "family": "silicate glasses and oxynitrides", "design": {"base": "Si", "second": "B", "second_percent": 9, "third": null, "third_percent": 0, "fourth": null, "fourth_percent": 0, "nitrogen": 36}, "nominal_atomic_percent": {"B": 3.39, "N": 22.45, "O": 39.91, "Si": 34.25}, "method": "The learned potential PET-MAD-S 1.6 cooled 6 melts of about 100 atoms (starting temperature 4100 to 4400 K) at 110 to 120 K/ps, with its pressure corrected to DFT's, to 45% of their starting temperature, and then to 300 K in a few ps. r²SCAN+rVV10 then relaxed each glass's atoms and volume at 0 K. Springs kept the hot anions from pairing. So fast a quench leaves more disorder than a real glass has, and the composition may really crystallise or unmix. VASP then calculated the cells in r²SCAN+rVV10 at one k-point, without spin. A cell counts as relaxed if no force is over 0.15 eV/Å. A learned potential proposes how the ions follow a strain or a field, and directions in which it slides are pinned. That can leave one cell's modulus a fifth too high. The moduli are Voigt's averages, an upper bound. Neighbours are counted within 1.32 times the cation's usual distance to its three nearest anions, and their means are over the cations. The mean bond length averages each kind of bond's median. The formation energy is from the elements' crystals and molecules, whose runs had their own cutoff and k-meshes, with no correction. The electrons' responses are plain r²SCAN's. The spectrum is of independent electrons on a finer mesh, with the empty bands raised by HSE06's shift. Tauc's line is fitted where α is 30,000 to 200,000 per cm, and no gap is given where it ends well below the cells' lowest transitions. The index is at 633 nm, from ε∞ in a finite field, with that spectrum's dispersion.", "check_against_measurements": {"summary": "Against measurements on dense films and bulk glasses of oxides and oxynitrides, this method's mean error, and its root-mean-square error in a change, were: density 1% low and 5% (45 cases); Young's modulus 18% low and 21% (29 cases); index 1% high and 3% (34 cases); dielectric constant κ 3% low and 37% (76 cases); Tauc gap 13% low and 23% (31 cases, and 1 with no value). Over amorphous materials of all sorts, they were 1% high and 2% for 50 bond lengths, and 1% high and 13% for 53 coordination numbers. No formation energy or thermal conductivity was compared.", "properties": {"density": {"bar": "met", "least_change_taken_as_resolved": "12%"}, "Young's modulus": {"bar": "missed, with an error in a change of 21% (23% among films), against a bar of 11% and 64% for predicting no change", "least_change_taken_as_resolved": "26%"}, "refractive index": {"bar": "missed, with an error in a change of 4.1% among films, against a bar of 3.5% and 19% for predicting no change", "least_change_taken_as_resolved": "7%"}, "dielectric constant κ": {"bar": "missed, with an error in a change of 37% (45% among films), against a bar of 15% and 90% for predicting no change", "least_change_taken_as_resolved": "57%"}, "Tauc gap": {"bar": "missed, with an error in a change of 23%, against a bar of 9% and 39% for predicting no change", "least_change_taken_as_resolved": "26%"}, "mean bond length": {"bar": "missed, with an error in a change of 2.7% among films, against a bar of 2% and 22% for predicting no change", "least_change_taken_as_resolved": "4%"}, "mean coordination number": {"bar": "missed, with an error in a change of 13% (15% among films), against a bar of 10% and 69% for predicting no change", "least_change_taken_as_resolved": "17%"}}}, "caution": "Some of these results are doubtful; see the notes after them.", "density_g_per_cm3": {"mean": 2.457, "standard_error": 0.088, "cells": 6}, "youngs_modulus_gpa": {"mean": 108.504, "standard_error": 11.116, "cells": 6}, "refractive_index": {"mean": 1.64, "standard_error": 0.032, "cells": 4}, "static_dielectric_constant": {"mean": 4.936, "standard_error": 0.304, "cells": 4}, "tauc_gap_ev": {"mean": 5.305, "standard_error": 0.189, "cells": 4}, "mean_coordination": {"mean": 3.867, "standard_error": 0.017, "cells": 6}, "mean_bond_length_angstrom": {"mean": 1.656, "standard_error": 0.002, "cells": 6}, "formation_energy_ev_per_atom": {"mean": -2.129, "standard_error": 0.013, "cells": 6}, "reuss_lower_bound_on_youngs_modulus_gpa": 101.903, "neighbours": {"B": {"N": {"number": 1.6, "median_distance_angstrom": 1.444}, "O": {"number": 1.2, "median_distance_angstrom": 1.367}}, "N": {"B": {"number": 0.239, "median_distance_angstrom": 1.444}, "Si": {"number": 2.634, "median_distance_angstrom": 1.73}}, "O": {"B": {"number": 0.1, "median_distance_angstrom": 1.367}, "Si": {"number": 1.929, "median_distance_angstrom": 1.629}}, "Si": {"N": {"number": 1.722, "median_distance_angstrom": 1.73}, "O": {"number": 2.249, "median_distance_angstrom": 1.629}}}, "spectrum": {"note": "Near and below the gap it includes the defect states that so fast a quench leaves.", "photon_energy_ev": [4.3, 4.8, 5.3, 5.8, 6.3, 6.8, 7.3, 7.8, 8.3], "epsilon_2": [0.003, 0.021, 0.048, 0.091, 0.2, 0.357, 0.553, 0.77, 1.167]}, "notes_on_the_results": {"known_limit": "Over the 6 cells of amorphous Si₉₁B₉ oxynitride with 36% N, 4 of the 20 B atoms have only two neighbours. The learned potential's fast quench often leaves such atoms, so boron's coordination here, and the properties that depend on it, needn't be a real glass's.", "remarks": ["HSE06's highest filled and lowest empty levels at Γ, which may be a defect's, lie 4.53, 4.77, 4.50, 3.53 eV apart in the cells. It puts the six levels on each side of the gap 0.97 eV further apart, on average, than r²SCAN does.", "Tauc's line is fitted to the cells' mean r²SCAN spectrum of independent electrons, raised by that much, where α is 30,000 to 200,000 cm⁻¹. α first reaches 10,000 cm⁻¹ at 5.55 eV and 100,000 cm⁻¹ at 7.25 eV.", "The cells' own indices are 1.605, 1.664, 1.572, 1.716, and those cells' mean density is 2.422 g/cm³."]}, "run_times": ["melt and quench on the learned potential PET-MAD-S 1.6 (with VASP's single points, to correct its pressure), 5 runs (96 to 101 atoms): 5,287 to 7,762 s each on 4 vCPUs (AMD EPYC).", "r²SCAN+rVV10 relaxation in VASP, 6 runs (96 to 104 atoms): 228 to 397 s each on 16 vCPUs (AMD EPYC).", "r²SCAN response to a field in VASP, 4 runs (98 to 104 atoms): 939 to 1,449 s each on 16 vCPUs (AMD EPYC, Intel Xeon).", "r²SCAN+rVV10 force constants in VASP, 4 runs (98 to 104 atoms): 418 to 695 s each on 16 vCPUs (AMD EPYC, Intel Xeon).", "r²SCAN+rVV10 elastic constants in VASP, 6 runs (96 to 104 atoms): 793 to 1,205 s each on 16 vCPUs (AMD EPYC).", "HSE06 levels in VASP, 4 runs (98 to 104 atoms): 84 to 187 s each on 16 vCPUs (AMD EPYC).", "r²SCAN optical spectrum in VASP, 4 runs (98 to 104 atoms): 364 to 649 s each on 16 vCPUs (AMD EPYC).", "melt and quench on the learned potential PET-MAD-S 1.6 (104 atoms): 8,266 s on 4 vCPUs (AMD EPYC)."]}